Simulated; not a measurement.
{"formula": "Tb2Se3", "space_group": "Pnma", "property": "large polarons", "method": {"name": "r²SCAN, by Fröhlich's model and Feynman's solution of it, from the band masses, the Born charges and the vibrations at Γ", "program": "our DFT code", "known_error": "In our tests on six simple semiconductors and halides, the electrons' coupling lay within 20% of the value that follows from measurements in five (listed by Devreese, arXiv:cond-mat/0004497) and was half of it in CuCl (whose measured phonon we took from memory), and holes, edges of d or f bands and compounds of Pb, Bi or Po weren't tested; none of those tests used our PAW files with 4f in the core."}, "notes": ["Spin–orbit coupling is left out. Where an edge is made of the levels of Se, other than s levels, it can change that carrier's mass severalfold, and the other values change with the mass.", "With 4f held in the core, the band edges are those of the other electrons, and the real crystal may have a 4f level between them.", "Masses are in electron masses, at the polar phonons' energy from each band edge, and α is the Fröhlich coupling. The model leaves out short-range forces, which can trap a carrier whatever its α.", "The remaining notes are on the crystal's structure and ground state.", "A real form can lie above another if it is made at high pressure or temperature. DFT can also misrank two forms, as r²SCAN puts rutile above anatase, and hcp Co above bcc.", "Tb is calculated as trivalent, with its 4f electrons held in the core, so their moment and levels are left out. Its PAW file is pslibrary's, regenerated with an added f projector that was set by agreement with VASP."], "caution": "Some of these results are doubtful; see the notes after them.", "values": {"electron_frohlich_coupling": 0.955, "electron_polaron_binding_meV": 24, "electron_polaron_mass_m_e": 0.5, "hole_frohlich_coupling": 1.12, "hole_polaron_binding_meV": 28, "hole_polaron_mass_m_e": 0.63, "mean_longitudinal_polar_phonon_meV": 25}, "structure": {"cell": {"a": 11.151, "b": 4.032, "c": 11.003}, "sites": [["Tb", "4c", 0.0126, 0.25, 0.1871], ["Tb", "4c", 0.1931, 0.25, 0.5023], ["Se", "4c", 0.1188, 0.25, 0.944], ["Se", "4c", 0.2738, 0.25, 0.1953], ["Se", "4c", 0.4547, 0.25, 0.8739]], "relaxed_in": "r²SCAN", "starting_structure": "a calculated one from the Materials Project"}, "ground_state": {"method": "r²SCAN", "program": "our DFT code", "energy_above_hull_meV_per_atom": 13, "magnetic_order_without_4f_moments": "none"}, "notes_on_the_results": {"notes": ["ε∞ is 8.55 and ε₀ is 18.2, and 1/ε∞ − 1/ε₀, as a mean over directions, is 0.0621. The longitudinal polar modes that screen most lie between 22 and 26 meV.", "Electrons, at Γ: the conductivity mass is 0.42, and α uses ⟨√m⟩² = 0.42. Summed over the polar modes, α is 0.96, and with a mean phonon of 25 meV the length √(ħ/2mω) is 19.2 Å. The polaron is bound by 23.7 meV, and its mass is 0.50.", "Holes, at Γ: the conductivity mass is 0.49, and α uses ⟨√m⟩² = 0.58. Summed over the polar modes, α is 1.12, and with a mean phonon of 25 meV the length √(ħ/2mω) is 16.3 Å. The polaron is bound by 28.0 meV, and its mass is 0.63. With the band's anisotropy, the coupling is taken to add to the polaron's mass as α = 1.38 would in a round band. By direction and band, the masses run from about 0.24 to 1.7 or more, so one mass stands for them only roughly.", "With so narrow a calculated gap, ε∞ and a light band's mass can be far off, and the polarons' values with them.", "The remaining notes are on the crystal's structure and ground state.", "The crystal lies 13 meV per atom above another structure of this formula, one built by analogy with a form of Y₂Se₃, in space group Fddd.", "At its size, the gap in r²SCAN is typically 20 to 40% too narrow, by our tests, and can be under half the real one."]}, "run_times": {"this_property": ["Our DFT code, r²SCAN DFPT Γ-point phonons, permittivity and Born charges with their ground state (20 atoms, 90 k-points, 432-point k-mesh for the field's response in a reduced basis): 36 min on 32 vCPUs (Intel Xeon).", "Our DFT code, r²SCAN single point with band energies (20 atoms, 60 k-points, bands at 56 k-points): 47 s on 16 vCPUs (Intel Xeon).", "Together these used 19 vCPU-hours."]}}